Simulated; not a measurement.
{"formula": "Ti3NiO", "space_group": "Cmcm", "property": "electric field gradients and quadrupole couplings", "method": {"name": "r²SCAN", "program": "our DFT code", "known_error": "In our tests on 74 crystals, 83 quadrupole couplings of various elements lay typically 10% from the measured ones, and within 25% four times in five, though small ones can be far off."}, "notes": ["The gradients are for atoms at rest. Vzz is the tensor's principal value of largest size. A coupling is the size of eQVzz/h, for the isotope's tabulated quadrupole moment Q (Stone, IAEA, INDC(NDS)-0833, 2021). A site's number counts its element's sites in the structure's order.", "The gradient at Ni is less sure than the known error says. In our repeats of gradients over 0.3 × 10²¹ V/m² that passed our other checks, our DFT code's and VASP's sizes differed by over a quarter at 17 of 48 sites of Ni and 12 of 44 of Ir, against 4% of all others."], "caution": "Some of these results are doubtful; see the notes after them.", "structure": {"cell": {"a": 3.043, "b": 10.214, "c": 8.114}, "sites": [["Ti", "4c", 0, 0.0563, 0.25], ["Ti", "8f", 0, 0.366, 0.0563], ["Ni", "4c", 0, 0.7513, 0.25], ["O", "4a", 0, 0, 0]], "relaxed_in": "r²SCAN", "starting_structure": "a calculated one from the Alexandria database"}, "values": {"sites": {"Ti1": {"Vzz_1e21_V_per_m2": -2.61, "asymmetry": 0.4, "Vzz_axis": "along a", "isotope": "49Ti", "quadrupole_coupling_size_MHz": 15.6, "highest_NQR_line_MHz": 3.28}, "Ti2": {"Vzz_1e21_V_per_m2": -0.5, "asymmetry": 0.03, "Vzz_axis": "at 89° to its shortest bond (to O)", "isotope": "49Ti", "quadrupole_coupling_size_MHz": 2.96, "highest_NQR_line_MHz": 0.634}, "Ni": {"Vzz_1e21_V_per_m2": -4.62, "asymmetry": 0.7, "isotope": "61Ni", "quadrupole_coupling_size_MHz": 18.1, "highest_NQR_line_MHz": 9.76}, "O": {"Vzz_1e21_V_per_m2": -0.99, "asymmetry": 0.73, "isotope": "17O", "quadrupole_coupling_size_MHz": 0.61, "highest_NQR_line_MHz": 0.169}}}, "ground_state": {"method": "r²SCAN", "program": "our DFT code", "energy_above_hull_meV_per_atom": 19, "magnetic_order": "none"}, "notes_on_the_results": {"notes": ["At Ni and O, a coarser mesh of k-points may change the gradient by up to a quarter, or by 0.04 × 10²¹ V/m² where it is small."]}, "run_times": {"this_property": ["Our DFT code, r²SCAN single point with electric field gradients, 2 runs (10 atoms): 21 s (1,470 k-points) and 32 s (3,456 k-points) on 16 vCPUs (Intel Xeon)."]}}